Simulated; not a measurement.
{"material": "amorphous B₀.₈Mg₀.₂O₁.₄ on InAs", "family": "amorphous insulators on silicon, germanium and other cubic channels", "design": {"channel": "InAs", "host": "B", "guest": "Mg", "share": 0.2, "nitrogen": 0}, "what": "one cell of amorphous B₀.₈Mg₀.₂O₁.₄", "formula": "Mg11B44O77", "method": "Quenched from the melt with the learned potential PET-MAD, which also gave the vibrations, and relaxed with its cell in r²SCAN (our DFT code). The gap with vibrations is from one snapshot, so its difference from the gap at rest is noisy. A gap is at Γ. It passes over one filled level for every 20 anions, and up to as many empty ones that are spread over fewer than ten atoms. The optical permittivity is from r²SCAN in VASP.", "check_against_measurements": {"summary": "This method failed its check, against internal photoemission from one group on 12 channels and photoemission from seven groups on silicon. Between channels, a change in the insulator's conduction edge over the channel's valence edge was 0.68 eV off (root mean square), where 0.5 was allowed and predicting no change gives 0.70. A change of insulator was 0.69 eV off for electrons, against 0.64, and 0.87 for holes, against 0.92. Without silica, both were about twice as far off as predicting no change. Against internal photoemission, the conduction edges of insulators other than silica lay 0.5 eV too low on silicon, on average, and 0.5 eV too high on germanium. Barriers for holes were 0.7 eV too high on average, and Al₂O₃'s and HfO₂'s on silicon 0.9 to 2.3 eV too high. Nine of the alloy channels weren't compared, SiGe among them. The channel's gap, which the barrier for electrons subtracts, is unchecked, as are the density, the permittivity and the bonds.", "properties": {}}, "caveats": ["By our own rule, a cell is partly crystallised if its cations' strongest Bragg peak is over half a perfect crystal's. Glassy ones have 0.15 to 0.4 of it, and some lie between.", "The hybrid's gaps of these glasses can miss those of real films by about 2 eV either way. Silica's is 9.9 eV against a measured 8.9 (Afanas'ev and Stesmans, 2000)."], "quench_ps": 15.3, "partly_crystallised": false, "density_g_cm3": 1.856, "optical_permittivity_zz": 2.08, "gap_ev": {"r2scan": 5.285, "hse06": 6.327, "dielectric_dependent_pbe0": 9.329, "dielectric_dependent_pbe0_with_vibrations": 9.06}, "cations": {"B": {"anions_around": 3.023, "median_bond_angstrom": 1.372}, "Mg": {"anions_around": 5.091, "median_bond_angstrom": 2.04}}, "largest_force_left_ev_angstrom": 0.031, "structure_from_learned_potential": {"lattice_angstrom": [[12.08, 0.0, 0.0], [0.0, 12.08, 0.0], [0.0, 0.0, 12.08]], "sites_fractional": [["B", 0.5559, 0.8789, 0.5918], ["B", 0.7984, 0.4386, 0.1788], ["B", 0.5535, 0.7172, 0.4774], ["O", 0.9587, 0.8578, 0.0586], ["O", 0.7688, 0.249, 0.8281], ["B", 0.199, 0.1299, 0.5244], ["B", 0.9014, 0.2831, 0.2777], ["B", 0.8173, 0.8184, 0.8258], ["Mg", 0.0871, 0.1582, 0.3525], ["O", 0.6624, 0.0871, 0.967], ["O", 0.8179, 0.9776, 0.5755], ["B", 0.2735, 0.5997, 0.4376], ["O", 0.8444, 0.6664, 0.4476], ["O", 0.5894, 0.2833, 0.6669], ["O", 0.5569, 0.9672, 0.8475], ["O", 0.6989, 0.6014, 0.8014], ["O", 0.0801, 0.0016, 0.8337], ["O", 0.228, 0.0679, 0.6127], ["B", 0.5829, 0.4665, 0.1608], ["O", 0.9121, 0.4874, 0.4068], ["B", 0.9686, 0.3958, 0.4372], ["O", 0.1622, 0.2413, 0.2366], ["Mg", 0.3439, 0.4665, 0.5713], ["O", 0.8526, 0.8427, 0.7177], ["O", 0.8874, 0.4931, 0.1341], ["B", 0.4582, 0.0029, 0.0782], ["O", 0.5287, 0.5302, 0.2447], ["O", 0.0352, 0.3965, 0.5283], ["O", 0.3189, 0.8533, 0.2758], ["Mg", 0.6001, 0.9684, 0.3597], ["O", 0.4537, 0.3787, 0.9046], ["O", 0.5903, 0.5212, 0.9436], ["O", 0.9084, 0.9975, 0.9297], ["B", 0.6389, 0.9214, 0.1393], ["O", 0.4382, 0.9867, 0.3593], ["O", 0.6946, 0.4718, 0.1556], ["B", 0.0095, 0.9413, 0.4646], ["B", 0.7368, 0.0711, 0.0484], ["O", 0.3141, 0.5025, 0.4009], ["O", 0.5532, 0.9355, 0.0547], ["B", 0.51, 0.0716, 0.6389], ["B", 0.2328, 0.4642, 0.8174], ["O", 0.6367, 0.9171, 0.5115], ["O", 0.4995, 0.492, 0.5623], ["Mg", 0.3937, 0.2347, 0.9679], ["B", 0.5809, 0.5916, 0.3278], ["O", 0.337, 0.5011, 0.7868], ["O", 0.327, 0.2478, 0.1112], ["O", 0.0114, 0.023, 0.4019], ["B", 0.734, 0.6484, 0.432], ["B", 0.7515, 0.5743, 0.7004], ["B", 0.6621, 0.1985, 0.648], ["O", 0.155, 0.664, 0.9746], ["B", 0.0107, 0.2937, 0.8022], ["Mg", 0.9326, 0.7258, 0.6167], ["B", 0.625, 0.8902, 0.7979], ["O", 0.6859, 0.5147, 0.6259], ["B", 0.3859, 0.9451, 0.2706], ["O", 0.6914, 0.5854, 0.3467], ["O", 0.9507, 0.5357, 0.9536], ["B", 0.9326, 0.5918, 0.449], ["O", 0.3931, 0.9966, 0.1657], ["O", 0.8548, 0.6018, 0.6815], ["B", 0.2082, 0.2694, 0.8532], ["O", 0.4939, 0.7889, 0.5375], ["O", 0.6143, 0.8744, 0.2325], ["B", 0.1285, 0.3287, 0.5526], ["O", 0.9359, 0.2776, 0.7205], ["O", 0.1206, 0.2186, 0.5254], ["B", 0.8268, 0.2499, 0.7305], ["B", 0.7304, 0.9874, 0.5022], ["O", 0.938, 0.1886, 0.2274], ["B", 0.8559, 0.9537, 0.6765], ["B", 0.9492, 0.9662, 0.0304], ["O", 0.4696, 0.9727, 0.6052], ["O", 0.2308, 0.3726, 0.8895], ["O", 0.1385, 0.5086, 0.7807], ["Mg", 0.0652, 0.6422, 0.8388], ["O", 0.2719, 0.6836, 0.3544], ["O", 0.7721, 0.2195, 0.6369], ["O", 0.6058, 0.8504, 0.6962], ["O", 0.0257, 0.626, 0.4963], ["B", 0.9048, 0.1276, 0.1376], ["O", 0.2456, 0.6162, 0.5451], ["O", 0.8914, 0.7641, 0.8952], ["O", 0.9912, 0.3539, 0.8948], ["O", 0.6643, 0.7044, 0.4993], ["O", 0.4094, 0.3404, 0.7152], ["O", 0.4384, 0.1565, 0.6625], ["Mg", 0.3337, 0.9861, 0.4944], ["B", 0.734, 0.3257, 0.9045], ["O", 0.5109, 0.6605, 0.3848], ["O", 0.9077, 0.0307, 0.739], ["B", 0.914, 0.4304, 0.9225], ["B", 0.2453, 0.2433, 0.1748], ["B", 0.5509, 0.4114, 0.9718], ["O", 0.817, 0.3464, 0.2416], ["O", 0.2861, 0.597, 0.1213], ["O", 0.73, 0.0488, 0.4116], ["B", 0.2217, 0.6314, 0.0473], ["B", 0.913, 0.7691, 0.008], ["O", 0.9727, 0.0419, 0.1114], ["O", 0.0141, 0.8558, 0.5262], ["O", 0.2106, 0.3838, 0.5985], ["O", 0.2521, 0.8464, 0.4645], ["O", 0.4622, 0.0764, 0.9907], ["Mg", 0.361, 0.5683, 0.2587], ["O", 0.5389, 0.493, 0.758], ["Mg", 0.1503, 0.7576, 0.5604], ["Mg", 0.1884, 0.0876, 0.7639], ["O", 0.2754, 0.1826, 0.8676], ["B", 0.5691, 0.0217, 0.9483], ["B", 0.4295, 0.4258, 0.7979], ["O", 0.6223, 0.0928, 0.64], ["O", 0.2347, 0.1022, 0.423], ["B", 0.5744, 0.4977, 0.6391], ["O", 0.9633, 0.3014, 0.3724], ["O", 0.6329, 0.3231, 0.9486], ["B", 0.9068, 0.571, 0.0543], ["O", 0.736, 0.9756, 0.1125], ["B", 0.6113, 0.5425, 0.8378], ["B", 0.2813, 0.7982, 0.3689], ["B", 0.479, 0.2606, 0.6826], ["O", 0.0757, 0.702, 0.6921], ["O", 0.7157, 0.8511, 0.8604], ["B", 0.9723, 0.0085, 0.8338], ["O", 0.5182, 0.4135, 0.0887], ["O", 0.8043, 0.413, 0.93], ["O", 0.8109, 0.1521, 0.0788], ["O", 0.897, 0.6798, 0.0754], ["O", 0.1124, 0.2445, 0.7899], ["Mg", 0.1102, 0.5433, 0.621]]}, "structure_after_r2scan": {"lattice_angstrom": [[12.291, -0.06, -0.05], [-0.06, 12.335, 0.2], [-0.05, 0.2, 11.658]], "sites_fractional": [["B", 0.552, 0.8814, 0.5837], ["B", 0.7984, 0.4321, 0.1778], ["B", 0.5548, 0.7227, 0.4702], ["O", 0.9392, 0.8496, 0.0758], ["O", 0.7759, 0.2488, 0.8309], ["B", 0.2016, 0.1376, 0.5211], ["B", 0.897, 0.2788, 0.2786], ["B", 0.8014, 0.8195, 0.8301], ["Mg", 0.0818, 0.1616, 0.3504], ["O", 0.6596, 0.0902, 0.9606], ["O", 0.8153, 0.9739, 0.5664], ["B", 0.2753, 0.6141, 0.4457], ["O", 0.8401, 0.6593, 0.4602], ["O", 0.5973, 0.2769, 0.6647], ["O", 0.5536, 0.9783, 0.8342], ["O", 0.6932, 0.6062, 0.7994], ["O", 0.0746, 0.9963, 0.8339], ["O", 0.2304, 0.0764, 0.6144], ["B", 0.59, 0.4614, 0.1684], ["O", 0.9084, 0.4861, 0.409], ["B", 0.969, 0.3975, 0.4358], ["O", 0.1514, 0.246, 0.2261], ["Mg", 0.3506, 0.4694, 0.577], ["O", 0.8406, 0.8374, 0.7179], ["O", 0.8884, 0.4786, 0.1269], ["B", 0.4524, 0.0105, 0.0662], ["O", 0.5345, 0.5233, 0.2507], ["O", 0.0412, 0.3986, 0.5255], ["O", 0.3083, 0.8682, 0.2748], ["Mg", 0.5906, 0.9753, 0.3515], ["O", 0.4646, 0.3713, 0.9072], ["O", 0.5915, 0.5175, 0.9484], ["O", 0.9077, 0.9915, 0.9364], ["B", 0.6249, 0.9212, 0.135], ["O", 0.432, 0.9974, 0.3522], ["O", 0.6996, 0.4763, 0.1635], ["B", 0.0101, 0.9416, 0.4731], ["B", 0.7296, 0.0689, 0.0476], ["O", 0.3187, 0.5212, 0.4103], ["O", 0.5434, 0.9427, 0.045], ["B", 0.5131, 0.072, 0.6284], ["B", 0.2471, 0.4568, 0.8147], ["O", 0.6344, 0.9194, 0.5044], ["O", 0.5062, 0.4922, 0.5555], ["Mg", 0.3885, 0.237, 0.9677], ["B", 0.5849, 0.5845, 0.3337], ["O", 0.3499, 0.4898, 0.7786], ["O", 0.3264, 0.2472, 0.1173], ["O", 0.0144, 0.027, 0.4136], ["B", 0.7315, 0.6448, 0.4429], ["B", 0.7525, 0.5731, 0.7035], ["B", 0.666, 0.1933, 0.6429], ["O", 0.1653, 0.6631, 0.9863], ["B", 0.0122, 0.2928, 0.7984], ["Mg", 0.9328, 0.7199, 0.6256], ["B", 0.6164, 0.8963, 0.7932], ["O", 0.691, 0.5145, 0.6237], ["B", 0.3773, 0.9558, 0.2636], ["O", 0.6906, 0.5753, 0.3628], ["O", 0.9562, 0.5375, 0.9469], ["B", 0.9272, 0.5872, 0.4555], ["O", 0.384, 0.0022, 0.152], ["O", 0.8565, 0.595, 0.692], ["B", 0.2088, 0.2644, 0.8534], ["O", 0.493, 0.7938, 0.5238], ["O", 0.5951, 0.8731, 0.2303], ["B", 0.1348, 0.3338, 0.5489], ["O", 0.9385, 0.2653, 0.7175], ["O", 0.1278, 0.2268, 0.5208], ["B", 0.83, 0.2437, 0.7294], ["B", 0.7284, 0.9861, 0.4906], ["O", 0.9316, 0.1831, 0.2348], ["B", 0.8501, 0.9461, 0.6724], ["B", 0.9357, 0.957, 0.0446], ["O", 0.4703, 0.9758, 0.5954], ["O", 0.243, 0.3634, 0.8872], ["O", 0.1564, 0.5085, 0.7834], ["Mg", 0.0806, 0.6291, 0.8502], ["O", 0.2775, 0.6988, 0.3599], ["O", 0.7748, 0.2118, 0.6348], ["O", 0.5945, 0.849, 0.6939], ["O", 0.0198, 0.6215, 0.5012], ["B", 0.8943, 0.1181, 0.1482], ["O", 0.2417, 0.6272, 0.5542], ["O", 0.8666, 0.7643, 0.9072], ["O", 0.9953, 0.3636, 0.8829], ["O", 0.6625, 0.7097, 0.4989], ["O", 0.4212, 0.3337, 0.7115], ["O", 0.4451, 0.1567, 0.6495], ["Mg", 0.3296, 0.9961, 0.4923], ["B", 0.7421, 0.3302, 0.8992], ["O", 0.5157, 0.6613, 0.3769], ["O", 0.9033, 0.0185, 0.7371], ["B", 0.9181, 0.4368, 0.9084], ["B", 0.2398, 0.2457, 0.1731], ["B", 0.5609, 0.4052, 0.9771], ["O", 0.8116, 0.3366, 0.239], ["O", 0.3154, 0.6139, 0.1249], ["O", 0.7267, 0.0475, 0.3954], ["B", 0.2404, 0.6394, 0.056], ["B", 0.9002, 0.7629, 0.0192], ["O", 0.9556, 0.0296, 0.1296], ["O", 0.0132, 0.8535, 0.5336], ["O", 0.2155, 0.3882, 0.5961], ["O", 0.2491, 0.8555, 0.472], ["O", 0.4623, 0.0864, 0.9777], ["Mg", 0.3816, 0.5945, 0.2736], ["O", 0.5468, 0.4853, 0.7564], ["Mg", 0.1514, 0.7642, 0.5735], ["Mg", 0.1823, 0.0858, 0.7685], ["O", 0.2697, 0.1764, 0.8725], ["B", 0.5659, 0.0299, 0.938], ["B", 0.4423, 0.4169, 0.795], ["O", 0.6241, 0.0914, 0.6298], ["O", 0.2313, 0.1088, 0.4159], ["B", 0.5811, 0.4961, 0.6345], ["O", 0.9625, 0.3055, 0.3709], ["O", 0.6463, 0.3273, 0.9514], ["B", 0.9109, 0.5633, 0.0525], ["O", 0.7231, 0.9726, 0.1124], ["B", 0.612, 0.5413, 0.8391], ["B", 0.278, 0.8109, 0.3734], ["B", 0.4879, 0.2562, 0.6757], ["O", 0.0741, 0.698, 0.7024], ["O", 0.704, 0.8599, 0.8613], ["B", 0.9682, 0.0004, 0.8358], ["O", 0.531, 0.401, 0.098], ["O", 0.8098, 0.4212, 0.9096], ["O", 0.8046, 0.1444, 0.0835], ["O", 0.9016, 0.6669, 0.0822], ["O", 0.1121, 0.2446, 0.7917], ["Mg", 0.1138, 0.5443, 0.6206]]}, "run_times": ["r²SCAN and HSE06 on the channel's crystal in our DFT code (8 atoms): 52 s on 16 vCPUs (AMD EPYC).", "melt, quench and vibrations of the glass with PET-MAD, 6 runs (132 atoms): 3,527 to 3,620 s each on 4 vCPUs (AMD EPYC).", "r²SCAN relaxation of the glass in our DFT code, 6 runs (132 atoms): 134 to 739 s each on 16 vCPUs (AMD EPYC, Intel Xeon).", "levels of the glass in our DFT code, once with HSE06 and twice with dielectric-dependent PBE0, 6 runs (132 atoms): 233 to 580 s each on 16 vCPUs (AMD EPYC, Intel Xeon).", "melt and quench of the insulator on the channel with PET-MAD, 10 runs (292 atoms): 1,295 to 1,854 s each on 16 vCPUs (AMD EPYC, Intel Xeon).", "r²SCAN relaxation of the stack in our DFT code, 10 runs (292 atoms): 366 to 967 s each on 16 vCPUs (AMD EPYC, Intel Xeon)."]}